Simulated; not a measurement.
{"material": "TiN(001) on Ti-ended Ti₂SnC(0001) (211 MAX structure)", "family": "metal films on conducting carbides and nitrides", "design": {"metal": "TiN(001)", "substrate": "Ti2SnC(0001):Ti"}, "interface": "TiN(001) on Ti-ended Ti₂SnC(0001) (211 MAX structure)", "metal_structure": "rock salt", "model": "A clean film on a clean face, at 0 K. It is strained to a common cell with at least six of its atoms to a layer, and never to a smaller one or a multiple of that, even where the two lattices match, so it usually meets the face at many different sites. The work of adhesion is the work to part them, or twice the metal's surface energy if that is less. The contact angle follows from it by the Young–Dupré equation.", "method": "r²SCAN+rVV10 with PAW at 450 eV, in the DFT code. The learned potential PET-MAD searched for the face's reconstruction and the film's placing, and DFT relaxed the lowest that it found, with the ceramic's lower half held and the film's outer layers rigid. There is no dipole correction. Each material's crystal and surface energy, and an insulator's band edges, were calculated once beforehand, and aren't among this design's timed runs.", "check_against_measurements": {"summary": "The work of adhesion was compared with published wetting, mostly read at second hand (Samsonov 1980, Xiao 1996, Nicholas 1998, Frage 2002, and others). Nearly all is of liquid drops, whose works were divided by 0.78, the median ratio of the liquids' measured tensions to the calculated surface energies. Only six pairs on these crystals were scored, too few for a verdict. Changes between Ag, Cu, Co and Ni on TiN were 0.89 J/m² off, against 1.68 for predicting none. The one change of substrate was 2.7 J/m² off, against a single doubtful angle for Co on ZrN, so the least change is supported only for a change of metal. On TiN and TiC, Ag, Cu, Co and Sn came out 0.5 to 1.2 J/m² too high. Pairs that reacted in the laboratory or were disputed were left out, though some are allowed here, such as Co on TiC. The angle was not scored, and the height is unchecked. Those six are all on the rock salt structure. Two that were found later, Cu on Mo₂C and Ag on Ti₂SnC, were missed by 0.1 and 0.2 J/m². The second was calculated to wet fully, so its value is just twice silver's surface energy. The other structures are unchecked, as are films of Sb, Bi and compounds.", "properties": {"work of adhesion": {"bar": "missed, with an error in a change of 1.30 J/m² where at most 0.45 was allowed, on 4 independent changes where 8 were needed", "least_change_taken_as_resolved": "1.5 J/m²"}}}, "warnings": ["This face's ending names its highest atoms, or an ionic crystal's highest cation, which needn't make up its whole outer plane.", "The film is perfectly ordered, and none of its elements is let gather at a face. Its contact angle is only formal."], "caution": "Some of these results are doubtful; see the notes after them.", "work_of_adhesion_J_per_m2": 2.99, "work_to_part_J_per_m2": 2.99, "work_to_part_before_sides_relax_J_per_m2": 3.68, "work_to_part_by_PET_MAD_J_per_m2": 2.47, "given_back_as_sides_relax_J_per_m2": {"film": 0.48, "ceramic": 0.22}, "contact_angle_degrees": 47, "metal_surface_energy_J_per_m2": 1.78, "ceramic_surface_energy_mean_of_both_faces_J_per_m2": 2.21, "first_layer_above_highest_ceramic_atom_angstrom": 2.12, "first_layer_to_nearest_ceramic_atom": {"N–Ti": {"least_angstrom": 2.15, "mean_angstrom": 2.28, "film_atoms": 11, "film_atoms_near_the_least": 10, "near_means_within_angstrom": 0.35}, "N–C": {"least_angstrom": 3.14, "mean_angstrom": 3.45, "film_atoms": 11, "film_atoms_near_the_least": 6, "near_means_within_angstrom": 0.35}, "N–Sn": {"least_angstrom": 6.28, "mean_angstrom": 6.71, "film_atoms": 11, "film_atoms_near_the_least": 1, "near_means_within_angstrom": 0.35}, "Ti–Ti": {"least_angstrom": 2.54, "mean_angstrom": 2.71, "film_atoms": 11, "film_atoms_near_the_least": 11, "near_means_within_angstrom": 0.35}, "Ti–C": {"least_angstrom": 3.45, "mean_angstrom": 3.62, "film_atoms": 11, "film_atoms_near_the_least": 11, "near_means_within_angstrom": 0.35}, "Ti–Sn": {"least_angstrom": 6.88, "mean_angstrom": 7.0, "film_atoms": 11, "film_atoms_near_the_least": 11, "near_means_within_angstrom": 0.35}}, "in_the_top_angstrom_of_a_cell_of_the_bare_face": "1 Ti", "area_angstrom2": 103.5, "film_principal_strains": [0.0564, -0.002], "angle_as_laid_between_film_shortest_in_plane_bond_and_face_shortest_repeat_degrees": 3.2, "k_mesh": [3, 3, 1], "crystals": ["Ti₂SnC is indexed in P63/mmc, with a = 3.156 Å, c = 13.692 Å, as DFT relaxed it. It started from the Materials Project's entry mp-3871, which PET-MAD relaxed first."], "structure_relaxed_by_PET_MAD": {"cell_angstrom": [[-4.734, 8.2, 0.0], [-7.89, -8.2, 0.0], [0.0, 0.0, 31.18]], "elements": ["Ti", "Ti", "Ti", "Ti", "Ti", "Ti", "Ti", "Ti", "Ti", "Ti", "Ti", "Ti", "C", "C", "C", "C", "C", "C", "C", "C", "C", "C", "C", "C", "Ti", "Ti", "Ti", "Ti", "Ti", "Ti", "Ti", "Ti", "Ti", "Ti", "Ti", "Ti", "Sn", "Sn", "Sn", "Sn", "Sn", "Sn", "Sn", "Sn", "Sn", "Sn", "Sn", "Sn", "Ti", "Ti", "Ti", "Ti", "Ti", "Ti", "Ti", "Ti", "Ti", "Ti", "Ti", "Ti", "C", "C", "C", "C", "C", "C", "C", "C", "C", "C", "C", "C", "Ti", "Ti", "Ti", "Ti", "Ti", "Ti", "Ti", "Ti", "Ti", "Ti", "Ti", "Ti", "Sn", "Sn", "Sn", "Sn", "Sn", "Sn", "Sn", "Sn", "Sn", "Sn", "Sn", "Sn", "Ti", "Ti", "Ti", "Ti", "Ti", "Ti", "Ti", "Ti", "Ti", "Ti", "Ti", "N", "N", "N", "N", "N", "N", "N", "N", "N", "N", "N", "Ti", "Ti", "Ti", "Ti", "Ti", "Ti", "Ti", "Ti", "Ti", "Ti", "Ti", "N", "N", "N", "N", "N", "N", "N", "N", "N", "N", "N", "Ti", "Ti", "Ti", "Ti", "Ti", "Ti", "Ti", "Ti", "Ti", "Ti", "Ti", "N", "N", "N", "N", "N", "N", "N", "N", "N", "N", "N", "Ti", "Ti", "Ti", "Ti", "Ti", "Ti", "Ti", "Ti", "Ti", "Ti", "Ti", "N", "N", "N", "N", "N", "N", "N", "N", "N", "N", "N"], "positions_angstrom": [[-9.472, -1.933, 17.118], [-7.719, 0.84, 17.21], [-6.316, 3.774, 17.137], [-7.852, -4.781, 17.063], [-6.371, -1.92, 17.189], [-4.64, 1.047, 17.19], [-3.381, 3.866, 17.011], [-10.844, 0.822, 17.174], [-4.705, -4.685, 17.167], [-3.286, -1.736, 17.202], [-1.515, 1.014, 17.122], [-4.871, 6.397, 17.152], [-9.378, -0.08, 16.027], [-7.851, 2.706, 16.035], [-6.39, 5.531, 15.984], [-7.889, -2.842, 16.03], [-6.251, -0.025, 16.04], [-4.783, 2.799, 15.958], [-11.097, -2.649, 15.919], [-6.237, -5.557, 15.99], [-4.756, -2.767, 16.061], [-3.151, 0.064, 16.029], [-9.523, -5.426, 15.984], [-12.593, 0.019, 16.029], [-7.84, -0.96, 14.919], [-6.306, 1.82, 14.914], [-4.801, 4.623, 14.825], [-6.275, -3.685, 14.922], [-4.732, -0.908, 14.942], [-3.161, 1.856, 14.892], [-9.463, -3.66, 14.872], [-9.389, 1.774, 14.923], [-7.924, 4.566, 14.931], [-1.602, -0.862, 14.919], [-7.868, -6.401, 14.904], [-11.048, -0.879, 14.89], [-9.457, -1.826, 12.552], [-7.871, 0.887, 12.559], [-6.33, 3.64, 12.548], [-7.879, -4.568, 12.553], [-6.295, -1.842, 12.563], [-4.734, 0.902, 12.558], [-3.164, 3.649, 12.538], [-11.029, 0.911, 12.554], [-4.721, -4.571, 12.561], [-3.16, -1.82, 12.564], [-1.581, 0.915, 12.553], [-4.742, 6.403, 12.541], [-7.89, -0.911, 10.214], [-6.312, 1.822, 10.214], [-4.734, 4.556, 10.214], [-6.312, -3.644, 10.214], [-4.734, -0.911, 10.214], [-3.156, 1.822, 10.214], [-9.468, -3.644, 10.214], [-9.468, 1.822, 10.214], [-7.89, 4.556, 10.214], [-1.578, -0.911, 10.214], [-7.89, -6.378, 10.214], [-11.046, -0.911, 10.214], [-9.469, -0.0, 9.098], [-7.891, 2.733, 9.098], [-6.312, 5.467, 9.098], [-7.891, -2.733, 9.098], [-6.312, 0.0, 9.098], [-4.734, 2.733, 9.098], [-3.156, 5.467, 9.098], [-6.312, -5.467, 9.098], [-4.734, -2.733, 9.098], [-3.156, 0.0, 9.098], [-1.578, 2.733, 9.098], [-0.0, 0.0, 9.098], [-9.468, -1.822, 7.999], [-7.89, 0.911, 7.999], [-6.312, 3.644, 7.999], [-7.89, -4.556, 7.999], [-6.312, -1.822, 7.999], [-4.734, 0.911, 7.999], [-3.156, 3.644, 7.999], [-11.046, 0.911, 7.999], [-4.734, -4.556, 7.999], [-3.156, -1.822, 7.999], [-1.578, 0.911, 7.999], [-4.734, 6.378, 7.999], [-7.885, -0.914, 5.5], [-6.307, 1.819, 5.5], [-4.729, 4.552, 5.5], [-6.307, -3.648, 5.5], [-4.729, -0.914, 5.5], [-3.151, 1.819, 5.5], [-9.463, -3.648, 5.5], [-9.463, 1.819, 5.5], [-7.885, 4.552, 5.5], [-1.573, -0.914, 5.5], [-7.885, -6.381, 5.5], [-11.041, -0.914, 5.5], [-17.043, -6.334, 19.488], [-12.212, 1.02, 19.495], [-11.39, -1.853, 19.454], [-14.403, -2.67, 19.453], [-17.454, -3.289, 19.492], [-20.404, -3.826, 19.485], [-15.169, 0.217, 19.5], [-18.093, -0.417, 19.47], [-16.34, -9.22, 19.496], [-15.627, 3.089, 19.426], [-14.072, -5.814, 19.474], [-18.234, -8.158, 19.311], [-13.265, -0.826, 19.284], [-12.618, -3.595, 18.531], [-15.71, -4.509, 19.183], [-18.755, -5.148, 19.164], [-13.924, 2.088, 19.212], [-16.218, -1.584, 19.354], [-19.244, -2.154, 19.345], [-9.62, -2.899, 19.218], [-16.953, 1.385, 19.337], [-15.246, -7.46, 19.362], [-15.191, -7.468, 21.492], [-18.198, -8.198, 21.464], [-9.717, -3.015, 21.425], [-12.703, -3.775, 21.567], [-15.715, -4.497, 21.437], [-18.754, -5.202, 21.439], [-13.289, -0.833, 21.456], [-16.274, -1.547, 21.484], [-19.301, -2.233, 21.49], [-13.892, 2.187, 21.466], [-16.896, 1.472, 21.465], [-16.973, -6.347, 21.498], [-12.094, 1.096, 21.483], [-11.49, -1.903, 21.472], [-14.489, -2.665, 21.486], [-17.508, -3.37, 21.495], [-20.541, -4.113, 21.462], [-15.09, 0.318, 21.496], [-18.09, -0.398, 21.491], [-16.384, -9.321, 21.498], [-15.671, 3.319, 21.429], [-13.946, -5.633, 21.489], [-16.952, -6.365, 23.568], [-12.074, 1.089, 23.568], [-11.5, -1.892, 23.568], [-14.513, -2.638, 23.568], [-17.525, -3.383, 23.568], [-20.538, -4.129, 23.568], [-15.086, 0.344, 23.568], [-18.099, -0.402, 23.568], [-16.378, -9.347, 23.568], [-15.66, 3.326, 23.568], [-13.939, -5.62, 23.568], [-18.171, -8.229, 23.568], [-13.293, -0.774, 23.568], [-12.719, -3.756, 23.568], [-15.732, -4.502, 23.568], [-18.745, -5.247, 23.568], [-13.867, 2.208, 23.568], [-16.306, -1.52, 23.568], [-19.319, -2.265, 23.568], [-9.707, -3.011, 23.568], [-16.88, 1.462, 23.568], [-15.158, -7.483, 23.568], [-15.158, -7.483, 25.68], [-18.171, -8.229, 25.68], [-9.707, -3.011, 25.68], [-12.719, -3.756, 25.68], [-15.732, -4.502, 25.68], [-18.745, -5.247, 25.68], [-13.293, -0.774, 25.68], [-16.306, -1.52, 25.68], [-19.319, -2.265, 25.68], [-13.867, 2.207, 25.68], [-16.88, 1.462, 25.68], [-16.952, -6.365, 25.68], [-12.074, 1.089, 25.68], [-11.5, -1.892, 25.68], [-14.513, -2.638, 25.68], [-17.525, -3.383, 25.68], [-20.538, -4.129, 25.68], [-15.086, 0.344, 25.68], [-18.099, -0.402, 25.68], [-16.378, -9.347, 25.68], [-15.66, 3.326, 25.68], [-13.939, -5.62, 25.68]]}, "structure_relaxed_by_DFT": {"cell_angstrom": [[-4.734, 8.2, 0.0], [-7.89, -8.2, 0.0], [0.0, 0.0, 31.18]], "elements": ["Ti", "Ti", "Ti", "Ti", "Ti", "Ti", "Ti", "Ti", "Ti", "Ti", "Ti", "Ti", "C", "C", "C", "C", "C", "C", "C", "C", "C", "C", "C", "C", "Ti", "Ti", "Ti", "Ti", "Ti", "Ti", "Ti", "Ti", "Ti", "Ti", "Ti", "Ti", "Sn", "Sn", "Sn", "Sn", "Sn", "Sn", "Sn", "Sn", "Sn", "Sn", "Sn", "Sn", "Ti", "Ti", "Ti", "Ti", "Ti", "Ti", "Ti", "Ti", "Ti", "Ti", "Ti", "Ti", "C", "C", "C", "C", "C", "C", "C", "C", "C", "C", "C", "C", "Ti", "Ti", "Ti", "Ti", "Ti", "Ti", "Ti", "Ti", "Ti", "Ti", "Ti", "Ti", "Sn", "Sn", "Sn", "Sn", "Sn", "Sn", "Sn", "Sn", "Sn", "Sn", "Sn", "Sn", "Ti", "Ti", "Ti", "Ti", "Ti", "Ti", "Ti", "Ti", "Ti", "Ti", "Ti", "N", "N", "N", "N", "N", "N", "N", "N", "N", "N", "N", "Ti", "Ti", "Ti", "Ti", "Ti", "Ti", "Ti", "Ti", "Ti", "Ti", "Ti", "N", "N", "N", "N", "N", "N", "N", "N", "N", "N", "N", "Ti", "Ti", "Ti", "Ti", "Ti", "Ti", "Ti", "Ti", "Ti", "Ti", "Ti", "N", "N", "N", "N", "N", "N", "N", "N", "N", "N", "N", "Ti", "Ti", "Ti", "Ti", "Ti", "Ti", "Ti", "Ti", "Ti", "Ti", "Ti", "N", "N", "N", "N", "N", "N", "N", "N", "N", "N", "N"], "positions_angstrom": [[-9.464, -1.935, 17.062], [-7.744, 0.848, 17.158], [-6.316, 3.75, 17.083], [-7.837, -4.784, 17.026], [-6.386, -1.892, 17.146], [-4.672, 1.023, 17.13], [-3.368, 3.835, 16.988], [-10.843, 0.8, 17.141], [-4.721, -4.697, 17.11], [-3.311, -1.734, 17.16], [-1.519, 1.038, 17.074], [-4.855, 6.382, 17.117], [-9.398, -0.079, 15.958], [-7.861, 2.71, 15.964], [-6.391, 5.521, 15.958], [-7.888, -2.83, 15.97], [-6.277, -0.018, 15.972], [-4.777, 2.786, 15.907], [-11.086, -2.677, 15.884], [-6.242, -5.559, 15.929], [-4.765, -2.772, 16.009], [-3.158, 0.058, 15.978], [-9.505, -5.437, 15.928], [-12.605, 0.012, 15.979], [-7.849, -0.961, 14.854], [-6.31, 1.826, 14.856], [-4.797, 4.615, 14.783], [-6.285, -3.686, 14.863], [-4.74, -0.911, 14.883], [-3.164, 1.852, 14.845], [-9.46, -3.669, 14.827], [-9.402, 1.766, 14.856], [-7.929, 4.569, 14.874], [-1.608, -0.869, 14.881], [-7.846, -6.412, 14.835], [-11.061, -0.902, 14.843], [-9.462, -1.826, 12.529], [-7.871, 0.888, 12.531], [-6.335, 3.644, 12.524], [-7.884, -4.563, 12.529], [-6.294, -1.842, 12.536], [-4.734, 0.906, 12.535], [-3.17, 3.653, 12.518], [-11.029, 0.908, 12.525], [-4.729, -4.572, 12.533], [-3.156, -1.817, 12.542], [-1.582, 0.921, 12.531], [-4.744, 6.406, 12.519], [-7.89, -0.911, 10.214], [-6.312, 1.822, 10.214], [-4.734, 4.556, 10.214], [-6.312, -3.644, 10.214], [-4.734, -0.911, 10.214], [-3.156, 1.822, 10.214], [-9.468, -3.644, 10.214], [-9.468, 1.822, 10.214], [-7.89, 4.556, 10.214], [-1.578, -0.911, 10.214], [-7.89, -6.378, 10.214], [-11.046, -0.911, 10.214], [-9.469, 0.0, 9.098], [-7.891, 2.733, 9.098], [-6.312, 5.467, 9.098], [-7.891, -2.733, 9.098], [-6.312, 0.0, 9.098], [-4.734, 2.733, 9.098], [-3.156, 5.467, 9.098], [-6.312, -5.467, 9.098], [-4.734, -2.733, 9.098], [-3.156, 0.0, 9.098], [-1.578, 2.733, 9.098], [-0.0, 0.0, 9.098], [-9.468, -1.822, 7.999], [-7.89, 0.911, 7.999], [-6.312, 3.644, 7.999], [-7.89, -4.556, 7.999], [-6.312, -1.822, 7.999], [-4.734, 0.911, 7.999], [-3.156, 3.644, 7.999], [-11.046, 0.911, 7.999], [-4.734, -4.556, 7.999], [-3.156, -1.822, 7.999], [-1.578, 0.911, 7.999], [-4.734, 6.378, 7.999], [-7.885, -0.914, 5.5], [-6.307, 1.819, 5.5], [-4.729, 4.552, 5.5], [-6.307, -3.648, 5.5], [-4.729, -0.914, 5.5], [-3.151, 1.819, 5.5], [-9.463, -3.648, 5.5], [-9.463, 1.819, 5.5], [-7.885, 4.552, 5.5], [-1.573, -0.914, 5.5], [-7.885, -6.381, 5.5], [-11.041, -0.914, 5.5], [-17.051, -6.31, 19.427], [-12.264, 0.989, 19.42], [-11.357, -1.802, 19.383], [-14.402, -2.673, 19.406], [-17.439, -3.276, 19.43], [-20.395, -3.77, 19.399], [-15.173, 0.195, 19.436], [-18.093, -0.402, 19.421], [-16.331, -9.176, 19.424], [-15.698, 3.004, 19.367], [-14.052, -5.785, 19.407], [-18.245, -8.104, 19.249], [-13.272, -0.861, 19.208], [-12.631, -3.691, 18.538], [-15.705, -4.491, 19.107], [-18.742, -5.102, 19.099], [-13.954, 2.059, 19.161], [-16.221, -1.585, 19.29], [-19.232, -2.124, 19.278], [-9.604, -2.837, 19.156], [-16.964, 1.366, 19.272], [-15.245, -7.429, 19.293], [-15.189, -7.45, 21.424], [-18.194, -8.178, 21.393], [-9.708, -2.999, 21.37], [-12.698, -3.766, 21.508], [-15.718, -4.494, 21.389], [-18.755, -5.177, 21.375], [-13.294, -0.829, 21.399], [-16.279, -1.55, 21.411], [-19.31, -2.218, 21.422], [-13.886, 2.198, 21.403], [-16.897, 1.465, 21.41], [-16.983, -6.338, 21.432], [-12.094, 1.118, 21.414], [-11.487, -1.898, 21.397], [-14.486, -2.663, 21.419], [-17.515, -3.355, 21.424], [-20.551, -4.112, 21.385], [-15.097, 0.31, 21.428], [-18.094, -0.392, 21.433], [-16.378, -9.297, 21.429], [-15.667, 3.341, 21.368], [-13.943, -5.628, 21.42], [-16.953, -6.355, 23.501], [-12.076, 1.1, 23.501], [-11.502, -1.882, 23.501], [-14.514, -2.628, 23.501], [-17.527, -3.373, 23.501], [-20.54, -4.118, 23.501], [-15.088, 0.354, 23.501], [-18.101, -0.391, 23.501], [-16.379, -9.337, 23.501], [-15.662, 3.336, 23.501], [-13.94, -5.609, 23.501], [-18.173, -8.218, 23.501], [-13.295, -0.764, 23.501], [-12.721, -3.746, 23.501], [-15.734, -4.491, 23.501], [-18.746, -5.237, 23.501], [-13.869, 2.218, 23.501], [-16.308, -1.509, 23.501], [-19.32, -2.255, 23.501], [-9.708, -3.0, 23.501], [-16.881, 1.472, 23.501], [-15.16, -7.473, 23.501], [-15.16, -7.473, 25.613], [-18.173, -8.218, 25.613], [-9.708, -3.0, 25.613], [-12.721, -3.746, 25.613], [-15.734, -4.491, 25.613], [-18.746, -5.237, 25.613], [-13.295, -0.764, 25.613], [-16.308, -1.51, 25.613], [-19.32, -2.255, 25.613], [-13.869, 2.218, 25.613], [-16.882, 1.472, 25.613], [-16.953, -6.355, 25.613], [-12.076, 1.1, 25.613], [-11.502, -1.882, 25.613], [-14.514, -2.628, 25.613], [-17.527, -3.373, 25.613], [-20.54, -4.118, 25.613], [-15.088, 0.354, 25.613], [-18.101, -0.391, 25.613], [-16.379, -9.337, 25.613], [-15.662, 3.336, 25.613], [-13.94, -5.609, 25.613]]}, "notes_on_the_results": {"known_limit": "The work to part is the strained film's, while the metal's surface energy is the unstrained one. The contact angle, the cap on the work of adhesion and any interface energy therefore mix the two, and may be biased where the strain changes the film's area by over 5%, as it does in this cell. The size of that bias wasn't calculated. ", "warnings": ["The first layer has been pulled out of shape. For 1 of its 11 N, the nearest atom of the film's other layers is 2.97 Å away, against 2.11 Å as it was laid. Parting the film just behind that layer wasn't calculated."]}, "run_times": ["search of a film's placings with PET-MAD (184 atoms): 151 s on 16 vCPUs (AMD EPYC).", "r²SCAN+rVV10 relaxation of a slab, 5 runs (88 to 184 atoms): 42 to 1,604 s each on 16 vCPUs (AMD EPYC, Intel Xeon)."]}